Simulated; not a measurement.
{"material": "amorphous Hf₆₈Lu₃₂ oxide", "family": "amorphous high-κ oxides", "design": {"base": "Hf", "second": "Lu", "second_percent": 32, "third": null, "third_percent": 0, "fourth": null, "fourth_percent": 0, "nitrogen": 0}, "nominal_atomic_percent": {"Hf": 23.94, "Lu": 11.27, "O": 64.79}, "method": "One cell of this glass, which learned potentials quenched from the melt and DFT then relaxed. One cell's values scatter about the glass's. Springs kept the hot anions from pairing. So fast a quench leaves more disorder than a real glass has, and the composition may really crystallise or unmix. VASP then calculated the cells in r²SCAN+rVV10 at one k-point, without spin. A cell counts as relaxed if no force is over 0.15 eV/Å. A learned potential proposes how the ions follow a strain or a field, and directions in which it slides are pinned. That can leave one cell's modulus a fifth too high. The moduli are Voigt's averages, an upper bound. Neighbours are counted within 1.32 times the cation's usual distance to its three nearest anions, and their means are over the cations. The mean bond length averages each kind of bond's median. The formation energy is from the elements' crystals and molecules, whose runs had their own cutoff and k-meshes, with no correction. The electrons' responses are plain r²SCAN's. The spectrum is of independent electrons on a finer mesh, with the empty bands raised by HSE06's shift. Tauc's line is fitted where α is 30,000 to 200,000 per cm, and no gap is given where it ends well below the cells' lowest transitions. The index is at 633 nm, from ε∞ in a finite field, with that spectrum's dispersion.", "check_against_measurements": {"summary": "Against measurements on dense films and bulk glasses of oxides and oxynitrides, this method's mean error, and its root-mean-square error in a change, were: density 1% low and 5% (45 cases); Young's modulus 18% low and 21% (29 cases); index 1% high and 3% (34 cases); dielectric constant κ 3% low and 37% (76 cases); Tauc gap 13% low and 23% (31 cases, and 1 with no value). Over amorphous materials of all sorts, they were 1% high and 2% for 50 bond lengths, and 1% high and 13% for 53 coordination numbers. No formation energy or thermal conductivity was compared.", "properties": {"density": {"bar": "met", "least_change_taken_as_resolved": "12%"}, "Young's modulus": {"bar": "missed, with an error in a change of 21% (23% among films), against a bar of 11% and 64% for predicting no change", "least_change_taken_as_resolved": "26%"}, "refractive index": {"bar": "missed, with an error in a change of 4.1% among films, against a bar of 3.5% and 19% for predicting no change", "least_change_taken_as_resolved": "7%"}, "dielectric constant κ": {"bar": "missed, with an error in a change of 37% (45% among films), against a bar of 15% and 90% for predicting no change", "least_change_taken_as_resolved": "57%"}, "Tauc gap": {"bar": "missed, with an error in a change of 23%, against a bar of 9% and 39% for predicting no change", "least_change_taken_as_resolved": "26%"}, "mean bond length": {"bar": "missed, with an error in a change of 2.7% among films, against a bar of 2% and 22% for predicting no change", "least_change_taken_as_resolved": "4%"}, "mean coordination number": {"bar": "missed, with an error in a change of 13% (15% among films), against a bar of 10% and 69% for predicting no change", "least_change_taken_as_resolved": "17%"}}}, "atoms_in_the_cell": {"Hf": 24, "Lu": 10, "O": 63}, "density_g_per_cm3": 9.341, "youngs_modulus_gpa": 106.168, "mean_coordination": 6.176, "mean_bond_length_angstrom": 2.135, "formation_energy_ev_per_atom": -3.744, "static_dielectric_constant": 17.346, "refractive_index": 2.05, "tauc_gap_ev": 5.6, "bulk_modulus_gpa": 100.097, "shear_modulus_gpa": 40.117, "electronic_dielectric_constant": 4.087, "hse06_gap_between_levels_at_gamma_ev": 5.524, "failures": [], "structure_from_the_learned_potential": {"cubic_cell_side_angstrom": 10.808, "positions_angstrom": {"Hf": [[8.805, 2.314, 6.807], [1.173, 0.191, 6.4], [4.222, 1.919, 6.998], [5.81, 8.623, 0.681], [3.58, 10.039, 8.916], [2.502, 7.85, 6.13], [3.251, 2.499, 3.882], [8.733, 10.413, 3.939], [5.187, 0.982, 1.093], [8.552, 2.447, 1.515], [1.542, 4.623, 6.535], [6.955, 7.692, 4.842], [1.497, 6.021, 10.015], [3.151, 6.695, 2.448], [4.491, 5.337, 5.028], [6.986, 3.417, 9.477], [8.422, 4.902, 3.888], [3.612, 3.548, 9.719], [6.615, 10.361, 6.601], [8.079, 10.776, 9.771], [1.262, 9.872, 3.155], [0.505, 9.408, 10.594], [5.977, 5.182, 1.69], [9.016, 7.696, 1.99]], "Lu": [[7.863, 5.467, 7.033], [4.845, 6.569, 8.267], [4.475, 10.123, 4.057], [7.996, 7.292, 9.787], [0.066, 2.302, 4.373], [10.005, 7.851, 6.4], [0.307, 4.456, 1.749], [10.345, 3.609, 9.583], [1.666, 1.515, 0.858], [6.514, 2.163, 4.494]], "O": [[5.251, 10.014, 2.093], [1.93, 5.736, 1.266], [4.92, 10.181, 10.446], [9.967, 10.435, 9.638], [9.637, 3.442, 3.034], [1.695, 3.44, 10.38], [6.688, 5.368, 8.817], [6.597, 5.969, 3.695], [3.361, 5.946, 6.681], [10.125, 8.883, 3.236], [10.614, 3.728, 5.92], [10.399, 2.455, 0.686], [2.476, 9.57, 4.947], [1.569, 2.864, 2.698], [8.31, 3.855, 0.052], [9.003, 6.998, 7.971], [8.298, 9.131, 5.694], [2.727, 0.543, 2.854], [10.463, 1.227, 7.11], [5.968, 6.303, 6.251], [7.544, 9.695, 8.253], [4.447, 1.063, 5.149], [4.331, 4.901, 2.921], [3.709, 1.894, 0.18], [3.464, 5.55, 9.583], [3.575, 8.364, 7.798], [7.521, 8.573, 3.124], [3.598, 7.158, 4.391], [2.071, 10.638, 10.13], [0.935, 6.592, 5.915], [8.638, 6.51, 5.24], [5.052, 0.095, 7.761], [5.864, 7.791, 9.66], [5.449, 4.058, 0.113], [8.734, 3.911, 8.114], [7.845, 3.854, 5.507], [1.623, 7.943, 9.785], [7.369, 6.628, 1.027], [0.797, 5.093, 8.354], [2.88, 3.347, 7.708], [2.693, 0.604, 7.646], [2.214, 8.406, 2.239], [4.801, 6.999, 1.434], [1.996, 1.835, 5.352], [6.852, 1.582, 6.583], [8.16, 1.733, 8.799], [0.892, 9.064, 6.922], [0.066, 0.088, 4.552], [6.966, 1.496, 0.268], [8.58, 0.621, 2.26], [4.892, 3.404, 5.458], [9.911, 7.943, 0.265], [9.736, 5.987, 2.705], [6.748, 0.021, 4.44], [8.823, 1.52, 4.857], [7.181, 3.704, 2.635], [0.501, 10.57, 1.443], [5.015, 2.023, 2.8], [5.515, 8.912, 5.6], [10.519, 5.313, 10.711], [2.601, 4.364, 4.744], [5.204, 2.753, 8.609], [7.668, 9.214, 0.299]]}}, "structure_relaxed_by_dft": {"cubic_cell_side_angstrom": 10.777, "positions_angstrom": {"Hf": [[8.792, 2.304, 6.782], [1.195, 0.203, 6.375], [4.14, 1.941, 6.964], [5.919, 8.536, 0.732], [3.6, 10.029, 8.92], [2.525, 7.855, 6.14], [3.261, 2.557, 3.848], [8.695, 10.415, 3.952], [5.17, 0.942, 1.036], [8.499, 2.419, 1.5], [1.532, 4.66, 6.512], [6.89, 7.692, 4.817], [1.452, 6.013, 9.988], [3.132, 6.672, 2.439], [4.486, 5.355, 5.018], [6.964, 3.35, 9.429], [8.361, 4.907, 3.847], [3.586, 3.546, 9.695], [6.527, 10.367, 6.559], [8.088, 10.69, 9.741], [1.242, 9.843, 3.151], [0.542, 9.356, 10.547], [5.92, 5.127, 1.686], [9.023, 7.719, 2.005]], "Lu": [[7.843, 5.461, 6.983], [4.861, 6.558, 8.3], [4.432, 10.129, 3.988], [8.108, 7.009, 9.848], [0.084, 2.335, 4.363], [9.968, 7.882, 6.342], [0.25, 4.448, 1.701], [10.308, 3.536, 9.512], [1.656, 1.496, 0.879], [6.496, 2.184, 4.471]], "O": [[5.241, 9.958, 2.043], [1.841, 5.787, 1.267], [5.012, 10.095, 10.387], [9.964, 10.294, 9.529], [9.566, 3.423, 3.014], [1.672, 3.481, 10.407], [6.695, 5.321, 8.811], [6.466, 5.921, 3.741], [3.358, 5.951, 6.689], [10.092, 8.841, 3.329], [10.573, 3.763, 5.894], [10.334, 2.409, 0.662], [2.451, 9.564, 4.939], [1.559, 2.903, 2.696], [8.228, 3.854, 0.075], [9.001, 6.989, 7.933], [8.223, 9.128, 5.664], [2.681, 0.562, 2.837], [10.476, 1.274, 7.075], [5.944, 6.33, 6.268], [7.49, 9.75, 8.183], [4.466, 1.065, 5.155], [4.264, 4.828, 2.897], [3.69, 1.849, 0.121], [3.434, 5.55, 9.594], [3.638, 8.376, 7.79], [7.444, 8.533, 3.078], [3.57, 7.143, 4.374], [2.1, 10.603, 10.154], [0.946, 6.61, 5.895], [8.596, 6.523, 5.181], [5.004, 0.152, 7.744], [5.988, 7.699, 9.695], [5.4, 4.013, 0.108], [8.693, 3.9, 8.078], [7.826, 3.853, 5.466], [1.679, 7.923, 9.7], [7.37, 6.555, 1.142], [0.777, 5.068, 8.331], [2.838, 3.379, 7.697], [2.652, 0.625, 7.676], [2.252, 8.415, 2.234], [4.792, 6.953, 1.435], [2.046, 1.868, 5.353], [6.868, 1.594, 6.592], [8.269, 1.729, 8.836], [0.914, 9.057, 6.929], [0.072, 0.12, 4.544], [6.943, 1.473, 0.23], [8.521, 0.585, 2.234], [4.854, 3.413, 5.419], [10.017, 7.846, 0.316], [9.705, 5.981, 2.705], [6.719, 0.04, 4.411], [8.803, 1.526, 4.834], [7.119, 3.671, 2.637], [0.455, 10.512, 1.44], [4.993, 1.966, 2.766], [5.439, 8.904, 5.546], [10.383, 5.304, 10.616], [2.584, 4.4, 4.731], [5.172, 2.761, 8.559], [7.799, 9.102, 0.33]]}}, "run_times": ["melt and quench on the learned potential PET-MAD-S 1.6 (with VASP's single points, to correct its pressure), 6 runs (97 to 102 atoms): 8,236 to 9,301 s each on 4 vCPUs (AMD EPYC).", "r²SCAN+rVV10 relaxation in VASP, 6 runs (97 to 102 atoms): 754 to 9,015 s each on 16 vCPUs (AMD EPYC, Intel Xeon).", "r²SCAN response to a field in VASP, 4 runs (97 to 102 atoms): 1,697 to 3,813 s each on 16 vCPUs (AMD EPYC, Intel Xeon).", "r²SCAN+rVV10 force constants in VASP, 4 runs (97 to 102 atoms): 788 to 3,434 s each on 16 vCPUs (AMD EPYC, Intel Xeon).", "r²SCAN+rVV10 elastic constants in VASP, 5 runs (97 to 102 atoms): 1,437 to 2,982 s each on 16 vCPUs (AMD EPYC).", "HSE06 levels in VASP, 4 runs (97 to 102 atoms): 274 to 1,136 s each on 16 vCPUs (AMD EPYC, Intel Xeon).", "r²SCAN optical spectrum in VASP, 4 runs (97 to 102 atoms): 739 to 1,402 s each on 16 vCPUs (AMD EPYC, Intel Xeon).", "r²SCAN+rVV10 elastic constants in VASP, with no result: 3,136 s on 16 vCPUs (AMD EPYC)."]}